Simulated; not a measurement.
{"formula": "Ag2Al2Se3S", "space_group": "C2", "property": "point defect", "of": {"defect": "F on Se's site", "site": ["Se", "2a", 0, 0.7069, 0]}, "method": {"name": "HSE06 supercell at one k-point, with the atoms held where r²SCAN left them after a search in PBEsol, and corrected for its size", "program": "VASP 6.6.1, with our DFT code for the band gap and the permittivities, and pydefect 0.10.1 for the correction", "known_error": "Twenty donors' levels were 0.13 eV from measured ones on average, but the eight deeper than 0.1 eV were 0.3 off and the worst 1.2."}, "notes": ["Only the nearest neighbours are listed, so longer bonds may be left out.", "The remaining notes are on the crystal's structure and ground state.", "r²SCAN puts Cu's and Ag's filled d levels too high, so such a compound's gap is typically 0.6 to 1.1 eV too narrow, and can close."], "caution": "Some of these results are doubtful; see the notes after them.", "structure": {"cell": {"a": 12.223, "b": 5.982, "c": 5.883, "beta": 118.28}, "sites": [["Ag", "4c", 0.1158, 0, 0.8415], ["Al", "4c", 0.1233, 0.489, 0.3775], ["Se", "2a", 0, 0.7069, 0], ["Se", "4c", 0.2539, 0.7348, 0.7204], ["S", "2b", 0, 0.296, 0.5]], "relaxed_in": "r²SCAN", "starting_structure": "a calculated one from the Open Quantum Materials Database"}, "values": {"host_band_gap_eV": 2.5, "stable_charges": [1, -1], "transition_levels": [{"charges": "+1/-1", "above_valence_band_eV": 2.0, "below_conduction_band_eV": 0.5}]}, "ground_state": {"method": "r²SCAN", "program": "our DFT code", "energy_above_hull_meV_per_atom": 3, "magnetic_order": "none"}, "notes_on_the_results": {"notes": ["Charges from +1 to −1 were calculated, in a supercell of 48 atoms whose images lie 10.9 Å apart. There, at one mean-value k-point, away from Γ, VASP relaxed 13 defect structures with PBEsol, and then, with r²SCAN, the best at each charge that the defect held. A relaxation stops, often at its first step in the second functional, once it is predicted to gain under 4 meV more in the first or 8 meV in the second, and that gain is counted. One that runs out of steps may have up to 50 meV left. The size correction (after Kumagai and Oba) uses a static permittivity of 8.0 to 8.5 by axis. Of two sites it is on the one that is lowest at a charge of +1, by 0.05 eV in PBEsol. Its other charges were started only there, and on another site its levels may differ.", "VASP then ran HSE06 on three of the defect's structures and on the perfect cell, with the atoms held. Those are the states that were stable in r²SCAN or might become so, and the hybrid hasn't tested any other charge. The valence-band top is the perfect cell's highest level, moved by r²SCAN's step from its k-point to the true top, and the gap of 2.5 eV is HSE06's by our DFT code.", "As the Fermi level rises through the gap, the defect's charge goes from +1 to −1. (+1/−1) lies 2.00 eV above the valence-band top and 0.50 eV below the conduction-band bottom. It takes more than one electron at once (negative U), and there the charge 0 lies 0.46 eV higher by a hydrogen-like estimate.", "Counting from the valence-band top, the study from r²SCAN's energies, in the same gap, has (+1/−1) at 1.83 eV.", "At a charge of +1, it has 2 Al at 1.86 Å, where Se had 2 Al at 2.39 Å and 2 Ag at 2.68 Å (of which 2 Ag are now 4.01 Å away), and lies 1.0 Å off the site. At a charge of −1, it has 2 Al at 1.76 to 1.94 Å, where Se had 2 Al at 2.39 Å and 2 Ag at 2.68 Å (of which 2 Ag are now 3.04 to 3.19 Å away), and lies 1.5 Å off the site, and one Ag atom has moved 1.1 Å towards the defect's site.", "HSE06 often makes so wide a gap too narrow, by a few tenths of an eV or, in the widest, by over 2 eV, so levels may lie further from one edge or both than is given, and one just inside the true gap may be missed."]}, "run_times": {"this_property": ["Our DFT code, r²SCAN single point (8 atoms, 60 k-points): 11 s on 4 vCPUs (AMD EPYC).", "Our DFT code, HSE06 single point with band energies (8 atoms, 60 k-points, bands at 3 k-points): 76 s on 16 vCPUs (AMD EPYC).", "Our DFT code, r²SCAN single point with band energies (8 atoms, 5×5×5 k-mesh, bands at 4 k-points): 15 s on 4 vCPUs (AMD EPYC).", "Our DFT code, r²SCAN DFPT Γ-point phonons, permittivity and Born charges with their ground state (8 atoms, 75 k-points, further k-points of its own for the field's response): 47 s on 16 vCPUs (AMD EPYC).", "pydefect, finite-size charge corrections, 15 runs: 2 to 3 s each on 4 vCPUs (AMD EPYC), summing to 40 s.", "Its runs, timed or not, include those on the perfect crystal, and the semilocal search for the defect's structures."]}}